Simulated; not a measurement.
{"property": "adsorption energy", "adsorbate": "TiCl4", "adsorbate_name": "titanium tetrachloride", "adsorbate_formula": "Cl4Ti", "surface": "bare monoclinic WO₃(001)", "series": ["Adsorption of the compounds MCl4 on bare monoclinic WO₃(001), changing the central atom M", "Adsorption of TiCl4 on bare oxides, changing the oxide"], "definition": "The energy of the slab with one adsorbate, less those of the relaxed clean slab and the free adsorbate, so that a negative one means binding. It has no zero-point, thermal or spin–orbit term.", "method": "Plane-wave PAW DFT, with a dipole correction and Gaussian smearing of 0.01 eV, extrapolated to none. r²SCAN+rVV10 relaxed the slabs at a cutoff of 570 eV with a shifted 2×2 mesh. rev-vdW-DF2, RPBE-D3, HSE06-D3 and ωB97M-V are self-consistent single points on those structures, at 510 eV (570 for ωB97M-V). D3 is the dftd3 library's, with zero damping for RPBE and Becke–Johnson damping for HSE06. The free adsorbate is in a box, at Γ. The DFT code's cutoffs are the middle of a smooth edge, and its single points have its search for lower electronic states. The slab's runs have no spin, and that with the adsorbate was tested for a magnetic state.", "slab": "The slab was cut from the bulk crystal, with 4 layers of octahedra, of which the lowest 2 are held. Half of the outer W keep their upright O. Its back is bare and relaxed. Its cell has 96 O and 32 W, and one adsorbate on one side, which is 0.92 per nm².", "search": "The learned potential PET-MAD with D3 and another learned potential proposed poses from 208 starts and 48 further moves. DFT took a few steps in 10 trials, and went on to relax 3. The search was for the whole molecule, and didn't look for its reactions, whose products may lie much lower. Starts were put in contact, so a barrier may lie between the gas and a structure here.", "known_errors": "Against 25 measured energies of small molecules on bare MgO, TiO₂ and ZnO, r²SCAN+rVV10 passed our check. It missed them by 0.12 eV on average (20% of their mean), always binding too strongly, and changes between like cases by 0.08 eV (23%). The other methods' errors in the energies were 9% in rev-vdW-DF2, 17% in RPBE-D3, 24% in HSE06-D3 and 19% in ωB97M-V. None of those adsorbates had Cl or Ti, so this case counts as unchecked. In 76 adsorptions of molecules on silicon and, less often, its oxide and nitride, mostly weak ones, the mean differences from our values corrected to CCSD(T) were 8% (0.05 eV) for r²SCAN+rVV10, 10% for rev-vdW-DF2, 12% for ωB97M-V, 15% for RPBE-D3 and 17% for HSE06-D3. In 70 random cases, two searches that were at least as thorough as this one differed by over 0.05 eV in five (by up to 1.2 eV, or about 50%), and in a sixth only one of them found a minimum with the molecule whole. So a lower structure is missed in a few per cent or more. In 25 cases, 1.3 to 2 times the area moved the energy by 0.02 eV on average (1%), and 0.19 at most. In 27 cases on nine crystalline faces, a slab half as thick again moved it by 0.01 eV on average (1%) and 0.08 at most, but on rutile TiO₂(110) the thickness moved it by up to 0.3 eV (12%).", "notes": ["The crystal's relaxed lattice is up to 2.5% from the measured one (Acta Cryst. B 25, 1420), and the slab's W planes lie 3 to 4% further apart than in that relaxed crystal."], "adsorption_energy_eV": {"r²SCAN+rVV10": -1.15, "rev-vdW-DF2": -0.85, "RPBE-D3": -0.5, "HSE06-D3": -1.09, "ωB97M-V": -1.06}, "agreement": "The 5 functionals agree on the sign. They span 0.65 eV, or 57% of r²SCAN+rVV10's value.", "log10_of_the_desorption_rate_per_s": {"about": "Only an estimate, which takes the binding energy for the barrier. Its prefactor of 1e16 per second is assumed, and could be off by two or three powers of ten. Each 0.1 eV of error in the energy is about another, and r²SCAN+rVV10 mostly binds too strongly, so the true rate is probably higher, and may lie outside the range. A reaction may come first.", "150 °C": {"r²SCAN+rVV10": 2, "range_over_the_functionals": [2, 10]}, "300 °C": {"r²SCAN+rVV10": 6, "range_over_the_functionals": [6, 12]}}, "in_r²SCAN+rVV10": {"geometry": {"about": "A bond here is a distance within 0.4 Å of the sum of two covalent radii, or 0.3 Å with H.", "binding": "Its Ti is bonded to 1 O of the surface; 2 of its Cl are each bonded to 1 W of the surface.", "bonds_to_the_surface": {"adsorbate Ti (which had bonds to 4 Cl) to surface O (which had bonds to 1 W)": {"ang": [2.03], "bond_index_ICOBI": [0.42]}, "adsorbate Cl (which had bonds to 1 Ti) to surface W (which had bonds to 5 O)": {"ang": [2.9, 2.93], "bond_index_ICOBI": [0.17, 0.16]}}, "height_of_its_lowest_Cl_over_the_outermost_O_ang": 0.52, "its_most_changed_bonds_free_and_adsorbed_ang": {"Ti–Cl": [[2.172, 2.317], [2.172, 2.31], [2.172, 2.191], [2.172, 2.173]]}, "largest_move_in_the_slab_but_for_H_ang": {"O": 0.27}, "shortest_distance_to_its_periodic_images_ang": 6.23}, "parts_of_the_energy_eV": {"straining_the_slab": 0.47, "straining_the_adsorbate": 0.76, "between_its_periodic_images_without_the_slab": 0.0, "joining_the_two_in_those_shapes": -2.38}, "rVV10's_term_within_the_whole_eV": -0.52, "bader_charges_e": {"net_on_the_adsorbate's_atoms": 0.04, "at_its_closest_bonds_before_and_after": {"adsorbate Ti (which had bonds to 4 Cl)": [2.03, 2.11], "surface O (which had bonds to 1 W)": [-0.8, -1.0], "adsorbate Cl (which had bonds to 1 Ti)": [-0.51, -0.57], "surface W (which had bonds to 5 O)": [3.13, 3.13]}}, "dipole_of_the_free_adsorbate_debye": 0.0, "shift_of_the_vacuum_level_on_adsorption_eV": 0.24, "vibrations": {"about": "Harmonic and unscaled. The slab is fixed but for atoms bonded to the adsorbate (unless 6.5 or more times as heavy as their partner), so some modes are partly the slab's. The zero-point change is with all of it fixed. The adsorbed list has only modes with over 12% of their kinetic energy on the adsorbate, so it may lack the Ti–O stretching against the surface, in which mostly the slab's lighter atom moves. Modes against the surface are rough, and those under 100 cm⁻¹ aren't listed.", "free_per_cm": [505, 502, 502, 384, 133, 133, 133, 113, 113], "adsorbed_per_cm": [474, 453, 375, 339, 307, 284, 283, 200, 174, 159, 137, 127, 112, 105], "change_of_zero_point_energy_on_adsorption_eV": 0.02}, "other_relaxed_structures": [{"binding": "Its Ti is bonded to 1 O of the surface; 1 of its Cl is bonded to 1 W of the surface.", "closest_bonds": ["adsorbate Ti (which had bonds to 4 Cl) to surface O (which had bonds to 1 W), 2.09 Å", "adsorbate Cl (which had bonds to 1 Ti) to surface W (which had bonds to 5 O), 2.81 Å"], "energy_from_the_same_zero_eV": -0.93}], "structure": {"about": "In Å, from the slab's nearest atom, with z along the outward normal.", "cell_ang": [[10.416, 0.0, 0.0], [-0.042, 10.416, 0.0], [0.0, 0.0, 37.0]], "adsorbate": ["Ti 0.11 -1.35 1.50", "Cl -1.94 -2.00 0.67", "Cl 2.25 -1.67 0.68", "Cl 0.25 -3.04 2.89", "Cl -0.02 0.27 2.95"], "nearest_atoms_of_the_slab": ["O 0.00 0.00 0.00", "W 2.55 -2.10 -2.18", "W -2.61 -2.09 -2.18", "O 1.11 -3.23 -1.67", "O -1.49 -3.58 -2.02", "O 1.42 -0.63 -2.19", "O -1.19 -0.93 -2.23", "O -3.75 -0.67 -1.62", "O -4.01 -3.23 -1.47", "O -0.27 -4.72 0.18", "O 3.70 -3.52 -1.55", "O 4.02 -0.96 -1.94", "O 4.96 0.42 0.25", "W -0.03 0.57 -1.66"]}}, "orbital_levels_from_the_vacuum_eV": {"about": "A thin slab's edges differ from a thick crystal's, and may be those of either face. An empty level within 1.2 eV of the vacuum is left out.", "r²SCAN+rVV10": {"clean_slab_over_the_whole_zone": {"highest_filled": -8.24, "lowest_empty": -6.9}, "free_adsorbate": {"highest_filled": -8.6, "lowest_empty": -4.53}, "clean_slab_on_the_mesh": {"highest_filled": -8.37, "lowest_empty": -6.31}, "with_the_adsorbate_on_the_mesh": {"highest_filled": -8.44, "lowest_empty": -6.55, "shares_of_those_on_the_adsorbate": [0.92, 0.0]}}, "HSE06": {"clean_slab_over_the_whole_zone": {"highest_filled": -8.99, "lowest_empty": -6.78}, "free_adsorbate": {"highest_filled": -9.23, "lowest_empty": -4.11}, "clean_slab_on_the_mesh": {"highest_filled": -9.12, "lowest_empty": -6.17}, "with_the_adsorbate_on_the_mesh": {"highest_filled": -9.05, "lowest_empty": -6.43, "shares_of_those_on_the_adsorbate": [0.95, 0.0]}}}, "runs_below": "They are those on the slab with its adsorbate, and any that ran out of memory. The references' had like inputs, and are left out with their warnings. The first steps were stopped after six on purpose, which the DFT code can call a failure.", "run_times": ["relaxations with a learned potential, and not DFT (133 atoms): 37 s on one shared H100.", "search for poses with the learned potential PET-MAD-S 1.6.0 and D3 (133 atoms): 1,094 s on 16 vCPUs (Intel Xeon).", "r²SCAN+rVV10 first steps from several poses in the DFT code, 3 runs (133 atoms): 396 to 841 s each on 8 vCPUs (AMD EPYC).", "r²SCAN+rVV10 relaxation, 3 runs (133 atoms): 172 to 246 s each on 8 vCPUs (AMD EPYC).", "r²SCAN+rVV10 forces at displaced structures, for vibrations, in the DFT code (133 atoms): 3,458 s on 8 vCPUs (AMD EPYC).", "r²SCAN+rVV10 single point, 3 runs (133 atoms): 393 to 671 s each on 16 vCPUs (Intel Xeon).", "rev-vdW-DF2 and RPBE single points (133 atoms): 153 s on 8 vCPUs (Intel Xeon).", "HSE06 single point (133 atoms): 966 s on 16 vCPUs (AMD EPYC).", "run in the DFT code that needed more memory: 1,822 s on 16 vCPUs (AMD EPYC).", "ωB97M-V single point (133 atoms): 3,430 s on 32 vCPUs (Intel Xeon)."]}